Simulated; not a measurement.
{"formula": "Nb2Te3", "space_group": "C2/m", "property": "barrier to an atom's migration", "of": {"atom": "Te", "mechanism": "vacancy", "path": "the easiest that leads in all three directions"}, "method": {"name": "r²SCAN+rVV10 in a supercell, on paths from nudged elastic bands in the learned potential PET-MAD", "program": "The DFT code, with UPET 0.3.1 and ASE 3.30 for the paths", "known_error": ""}, "notes": ["The barrier is the least energy, above the lowest form of one isolated vacancy, at which the hops that were found join into one network in three directions. The energy to make the vacancy, its binding to other defects, and zero-point motion are left out.", "The supercell has 50 atoms and repeats every 10.5 Å, with the crystal's lattice held. The vacancy is neutral, since the crystal is a metal.", "The potential's own figures and the size corrections come from structures that the learned potential PET-MAD relaxed and DFT didn't. The potential was trained on r²SCAN.", "Each energy has its own size correction, for the strain between the defect and its periodic copies, which the potential finds in a cell of 300 atoms.", "The limiting hop is that of DFT's path, and needn't be the one that sets the potential's own barrier.", "An element's sites are numbered in the order in which the structure lists them.", "The search follows a limited number of forms and hops, and can miss a lower path.", "Fixed settings of the search for hops, unless a run says otherwise: BFGS relaxes the defect's forms to 0.015 eV/Å or for 150 steps, whichever comes first. Each hop is first relaxed halfway along, in up to 5 of the roomiest ways past the atoms in between. Only hops that may bear on a barrier, and a few more, get a band, by one of those ways. Another way gets one only if its middle lies below that band's top, so a lower way can be missed. A band starts with 5 to 9 images between its ends, and has springs of 1 eV/Å² and the improved tangent. FIRE moves it to 0.3 eV/Å or for 25 steps, and then, with its top image climbing and looser limits for the others, to 0.04 eV/Å or for 80 steps. A band that passes a resting place is split there. A top image that hasn't settled is then moved on its own, by BFGS. A hop is given up if its ends relax to other places, if over 0.12 eV/Å is left on its top image, or if an atom jumps over 2.2 Å between images. In a larger cell BFGS relaxes each form and saddle to 0.01 eV/Å or for 110 steps, with a saddle kept from moving along its unstable mode, or along its band if none is found. It counts as lost there if its fastest atom's distance to one of its 4 nearest neighbours changes by over 0.3 Å. Any band still running 120 minutes into the search is stopped, and so is any relaxation at 180 minutes.", "Fixed settings of the denser bands in PET-MAD: up to 12 hops that still have no saddle, and may decide the easiest path or the barrier that was asked for, get such bands from two starts, and keep the lower. Those have 7 to 35 images between their ends, whatever number the run has set, and springs of 5 eV/Å². FIRE moves them whole for up to 250 steps, and only then do their top images climb, by BFGS. They are given up 220 minutes into the search, and in this potential the search's other two limits on time are 180 minutes longer than usual.", "Fixed settings of DFT's correction of a hop: it takes up to 10 quasi-Newton steps, which start from the potential's force constants and move no atom over 0.2 Å. They end once the next is predicted to change the energy by under 0.02 eV, or 0.06 after the last that is allowed, and that change is added. A saddle whose first forces reach 0.15 eV/Å (rms) is also tested by a step off it, if any step is left.", "The values leave out spin–orbit coupling."], "caution": "Some of these results are doubtful; see the notes after them.", "values": {"barrier_in_all_three_directions_eV": 2.34, "hops_calculated_in_DFT": [{"between": "Te3 and Te1", "length_Å": 3.7, "saddle_above_the_lowest_form_eV": 2.01}, {"between": "Te3 and Te2", "length_Å": 4.08, "direction": "along c", "saddle_above_the_lowest_form_eV": 2.08}, {"between": "Te3 and Te3", "length_Å": 3.36, "direction": "in the ac plane", "saddle_above_the_lowest_form_eV": 2.15}, {"between": "Te3 and Te1", "length_Å": 4.21, "direction": "along a", "saddle_above_the_lowest_form_eV": 2.34}, {"between": "Te3 and Te1", "length_Å": 3.85, "saddle_above_the_lowest_form_eV": 2.72}, {"between": "Te2 and Te1", "length_Å": 3.8, "saddle_above_the_lowest_form_eV": 3.2}], "neighbours_of_the_moving_atom": {"at_the_limiting_saddle": "3 Nb at 2.54 to 2.84 Å and 4 Te at 3.30 to 3.71 Å", "nearest_other_atom_there": "Nb at 3.79 Å", "nearest_Nb_there_had_they_not_moved": "1.87 to 2.94 Å", "nearest_Nb_when_it_is_on_its_lattice_site": "3 at 2.79 Å"}, "size_correction_in_the_barrier_eV": -0.2, "by_the_learned_potential_alone": {"barrier_in_all_three_directions_eV": 2.46, "energies_along_the_limiting_hop_without_size_correction_eV": [0.0, 0.31, 1.12, 2.08, 2.53, 2.27, 1.61, 0.95, 0.65], "limiting_hop_bows_by_Å": 0.2}}, "structure": {"cell": {"a": 15.151, "b": 3.696, "c": 10.544, "beta": 122.94}, "sites": [["Nb", "4i", 0.1684, 0, 0.3836], ["Nb", "4i", 0.2565, 0, 0.1267], ["Te", "4i", 0.09, 0, 0.8247], ["Te", "4i", 0.3727, 0, 0.4579], ["Te", "4i", 0.376, 0, 0.8478]], "relaxed_in": "r²SCAN+rVV10", "starting_structure": "a calculated one from the Materials Project"}, "ground_state": {"method": "r²SCAN+rVV10", "program": "dft", "energy_above_hull_meV_per_atom": 19, "magnetic_order": "none"}, "notes_on_the_results": {"notes": ["As the potential relaxes it, without DFT, the vacancy is lowest at Te3. It is 0.61 eV higher at Te2 and 0.63 eV higher at Te1.", "The path also needs 1 other kind of hop, with a lower saddle, which this calculation left to the potential.", "On the potential's vacancy and saddle, r²SCAN+rVV10 found forces of 0.22 eV/Å (rms). Relaxing them in r²SCAN+rVV10 moved atoms by up to 0.12 Å. That took 2 steps for the vacancy and 2 steps for the saddle.", "Of 17 candidate hops, the potential has a finished band for 13. The search dropped 2 of the 17 beforehand, for lying over about 5 eV halfway or for sliding to another resting place. With no correction for the cell's size, it has the limiting hop's top at 2.53 eV. The lowest hops that this calculation left to the potential are one from Te3 to Te3, of 3.70 Å along b, with its top at 1.62 eV; one from Te3 to Te2, of 3.85 Å, at 1.86 eV; one from Te2 to Te2, of 3.70 Å along b, at 1.92 eV. Those with no finished band include one from Te2 to Te2, of 4.65 Å, whose roughly relaxed middle lies at 4.73 eV.", "The easiest path, which crosses the crystal along b, takes 1.41 eV, by a calculation that rests partly on structures which only the potential relaxed.", "To the potential this lattice is squeezed, with a mean pressure of 1.3 GPa, which can shift its own values.", "In the supercell the potential has 1.62 eV for the saddle that limits its own easiest path, and on the same structures, with no atom moved, a second potential, PET-OMat, has 1.64 eV."]}, "run_times": {"this_property": ["The learned potential PET-MAD, relaxations and nudged elastic bands for a vacancy's hops, then single points of the smaller cell in PET-OMat (49 atoms, at least 13 paths, minima and saddles relaxed again with 299 atoms): 9.1 min on 16 vCPUs (AMD EPYC).", "The learned potential PET-MAD, finite-difference Hessian to precondition DFT's steps, 7 runs (49 atoms): 25 to 33 s each on 4 vCPUs (AMD EPYC), summing to 3.5 min.", "r²SCAN+rVV10 single point (49 atoms, 48 k-points): 93 s on 16 vCPUs (AMD EPYC).", "r²SCAN+rVV10 single point, 35 runs (49 atoms, 48 k-points): 57 s to 2.1 min each on 16 vCPUs (AMD EPYC), summing to 55 min.", "Together these used 18 vCPU-hours."]}}